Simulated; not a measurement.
{"formula": "BaSrPuO6", "space_group": "P312", "property": "Bader charges", "method": {"name": "r²SCAN, with Bader's analysis of the density", "program": "our DFT code", "known_error": "In our tests on over 100 crystals, our DFT code's and VASP's mean charges of an element differed by 0.01 e in the median, and by about 0.3 e at most, in perchlorates, where our DFT code's match a calculation with all the electrons."}, "notes": ["A Bader charge is not an oxidation state: in a salt it's usually smaller, and in an alloy it also counts how the atoms share the space.", "Our own script averages the atoms' charges, and gives any maximum of the density on a bond between two like atoms of a non-metal or metalloid to those atoms.", "The values leave out spin–orbit coupling.", "The remaining notes are on the crystal's structure and ground state.", "The ground state's two gaps alone don't show whether spin–orbit coupling has inverted the bands.", "Where empty 5f levels set the gap, that in r²SCAN can be far narrower than a hybrid functional's, and we haven't tested it against measurement.", "With spin–orbit coupling a gap in r²SCAN is usually too narrow, unless the bands are inverted, so it needn't be nearer the real one than the gap without."], "values": {"mean_charges_e": {"Ba": 1.69, "Sr": 1.62, "Pu": 2.81, "O": -1.02}, "mean_basin_volumes_Å3": {"Ba": 27.4, "Sr": 17.6, "Pu": 12.6, "O": 17.7}}, "structure": {"cell": {"a": 6.075, "c": 5.177}, "sites": [["Ba", "1a", 0, 0, 0], ["Sr", "1d", "1/3", "2/3", 0.5], ["Pu", "1f", "2/3", "1/3", 0.5], ["O", "6l", 0.3999, 0.0594, 0.7074]], "relaxed_in": "r²SCAN", "starting_structure": "a calculated one from the Alexandria database"}, "ground_state": {"method": "r²SCAN", "program": "our DFT code", "energy_above_hull_meV_per_atom": 162, "magnetic_order": "none"}, "run_times": {"this_property": ["Our DFT code, r²SCAN single point with Bader charges (9 atoms, 252 k-points): 27 s on 4 vCPUs (Intel Xeon)."]}}